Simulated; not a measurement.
{"formula": "Co2Nb4MoSe12", "space_group": "C2/m", "property": "magnetic ground state among collinear orders", "method": {"name": "r²SCAN+rVV10", "program": "dft", "known_error": "On metals with no moment on V to Ni or in an f shell in our tests, it told rightly whether a magnet has a net moment or is an antiferromagnet in 4 of 7, gave moments to 7 of 18 that have no magnetic order, and made weak magnets' moments several times too large. Its competing phases and elements may have used any of our builds. Put on one zero, their energies agreed within 0.13 meV per atom in nine of ten, but about one magnetic run in fifty ended in another state."}, "notes": ["The moments are spins alone, and a site's is that within a sphere whose radius is about 0.4 of its atom's shortest bond.", "r²SCAN+rVV10 can give a metal moments that are too large, or that the real one lacks, and can choose the wrong order."], "caution": "Some of these results are doubtful; see the notes after them.", "structure": {"cell": {"a": 13.177, "b": 3.379, "c": 19.351, "beta": 108.99}, "sites": [["Co", "4i", 0.2282, 0, 0.2835], ["Nb", "4i", 0.2594, 0, 0.5942], ["Nb", "4i", 0.3789, 0, 0.8499], ["Mo", "2a", 0, 0, 0], ["Se", "4i", 0.0386, 0, 0.8817], ["Se", "4i", 0.1277, 0, 0.453], ["Se", "4i", 0.1961, 0, 0.0752], ["Se", "4i", 0.1883, 0, 0.7634], ["Se", "4i", 0.3761, 0, 0.3907], ["Se", "4i", 0.4015, 0, 0.7191]], "relaxed_in": "r²SCAN+rVV10", "starting_structure": "a calculated one from the Open Quantum Materials Database"}, "values": {"magnetic_order": "antiferromagnetic", "kind_of_order_is_decided_in_this_method": true, "net_moment_μB_per_formula_unit": 0.0, "site_moments_μB": {"Mo": [1.41, -1.41]}, "list_of_orders": [{"order": "the ground state's order (spins opposed in all of the Mo–Mo pairs at 3.39 Å, none at 6.78 Å, half at 6.81 Å and half at 18.26 Å)", "energy_meV_per_magnetic_atom": -17.9}, {"order": "spins opposed in half of the Mo–Mo pairs at 3.39 Å, all at 6.78 Å, 3/4 at 6.81 Å and 1/4 at 18.26 Å (1.1 μB on Mo)", "energy_meV_per_magnetic_atom": -11.6}, {"order": "spins opposed in half of the Mo–Mo pairs at 3.39 Å, all at 6.78 Å, 1/4 at 6.81 Å and 1/4 at 18.26 Å (1.1 μB on Mo)", "energy_meV_per_magnetic_atom": -5.0}, {"order": "parallel spins (1.1 μB on Mo)", "energy_meV_per_magnetic_atom": 0}]}, "ground_state": {"method": "r²SCAN+rVV10", "program": "dft", "energy_above_hull_meV_per_atom": 98}, "notes_on_the_results": {"notes": ["By their coarse meshes of k-points, the list's energies can be several meV off.", "Spins are opposed in all of the Mo–Mo pairs at 3.38 Å. The spins form alternating (1 1 −1) layers, 3.3 Å apart.", "This is the lowest state found from 15 collinear starts. The list's distances and energies, per Mo, are from rougher runs with fewer k-points, on the structure relaxed from parallel spins. With the two compared states relaxed and with the full k-points, this state lies 44 meV per Mo below parallel spins. The list leaves out further states, from 0.0 up.", "In its magnetic order, a distortion shifts atoms by up to 0.04 Å, which is averaged out in the structure that is given."]}}